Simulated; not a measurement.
{"formula": "La2AuZn", "space_group": "Fm-3m", "property": "plasma frequency and Fermi velocity", "method": {"name": "r²SCAN", "program": "The DFT code and BoltzTraP2 26.3.1", "known_error": "In our tests on 28 metals, its plasma frequencies missed the measured ones by 13% in the median and were mostly too high, most of all in the magnets Fe and FeSn, at 1.7 and 2.6 times the measured."}, "notes": ["BoltzTraP2 interpolated the bands from 73 irreducible k-points. The sums over the Fermi surface are at 300 K, without spin–orbit coupling. The plasma frequency is Drude's, unscreened. All electrons are taken to have one mean free path λ, which isn't calculated. Correlations that make electrons heavier are left out."], "values": {"plasma_frequency_eV": 4.77, "rms_fermi_velocity_1e5_m_per_s": 5.89, "resistivity_times_mean_free_path_1e-16_ohm_m2": 13.8}, "structure": {"cell": {"a": 7.539}, "sites": [["La", "8c", 0.25, 0.25, 0.25], ["Au", "4a", 0, 0, 0], ["Zn", "4b", 0.5, 0.5, 0.5]], "relaxed_in": "r²SCAN", "starting_structure": "a calculated one from the Alexandria database"}, "ground_state": {"method": "r²SCAN", "program": "dft", "energy_above_hull_meV_per_atom": 51, "magnetic_order": "none"}, "notes_on_the_results": {"notes": ["On their own k-mesh, these sums have 0.67 states per eV and atom at the Fermi level.", "The remaining notes are on the crystal's structure and ground state.", "Another structure of this formula, one from Alexandria in space group Pmma, lies 27 meV per atom below the crystal."]}, "run_times": {"this_property": ["r²SCAN single point with band energies, 3 runs (4 atoms, 432 k-points): from 6 s (bands at 35 k-points) to 17 s (bands at 320 k-points) on 4 vCPUs (Intel Xeon), summing to 29 s.", "BoltzTraP2, band interpolation and Boltzmann transport, 2 runs (4 atoms, 5 bands): 6 s (35 irreducible k-points) and 7 s (73 irreducible k-points) on 4 vCPUs (AMD EPYC).", "Together these used 2.8 vCPU-minutes."]}}